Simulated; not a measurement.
{"formula": "FeIr2", "space_group": "C2/m", "property": "electric field gradients and quadrupole couplings", "method": {"name": "r²SCAN", "program": "dft", "known_error": "These runs use the DFT code's usual PAW data, as the ground state did."}, "notes": ["The gradients are for atoms at rest. Vzz is the tensor's principal value of largest size. A coupling is the size of eQVzz/h, for the isotope's tabulated quadrupole moment Q (Stone, IAEA, INDC(NDS)-0833, 2021). A site's number counts its element's sites in the structure's order.", "Spin–orbit coupling is left out, which can move the gradients at and beside Ir. In our tests it moved some heavy elements' by next to nothing, and Bi's in Bi₂Se₃ by over half.", "The gradients are those of the magnetic state, whose order, uneven filling of the orbitals or slight distortion can give a site a gradient or an asymmetry that the structure's symmetry forbids. Where it makes a site's atoms differ, the largest is given. An NQR line leaves out the hyperfine field of that order, which would split it.", "The remaining notes are on the crystal's structure and ground state.", "r²SCAN puts the magnetic metals Cr, Fe and Co too low in energy beside many of their compounds, so one that has been made can seem unstable, most of all where that element is among its competing phases.", "r²SCAN can give a metal moments that are too large, or that the real one lacks, and can choose the wrong order."], "caution": "Some of these results are doubtful; see the notes after them.", "structure": {"cell": {"a": 9.765, "b": 2.714, "c": 6.364, "beta": 104.94}, "sites": [["Fe", "4i", 0.032, 0, 0.3036], ["Ir", "4i", 0.31, 0, 0.3669], ["Ir", "4i", 0.3624, 0, 0.9753]], "relaxed_in": "r²SCAN", "starting_structure": "a calculated one from the Alexandria database"}, "values": {"sites": {"Fe": {"Vzz_1e21_V_per_m2": 0.78, "asymmetry": 0.84}, "Ir1": {"Vzz_1e21_V_per_m2": 3.33, "asymmetry": 0.36, "Vzz_axis": "towards a neighbouring Ir", "isotope": "191Ir", "quadrupole_coupling_size_MHz": 65.6, "highest_NQR_line_MHz": 33.5}, "Ir2": {"Vzz_1e21_V_per_m2": 1.89, "asymmetry": 0.09, "Vzz_axis": "at 65° to its shortest bond (to Ir)", "isotope": "191Ir", "quadrupole_coupling_size_MHz": 37.2, "highest_NQR_line_MHz": 18.6}}}, "ground_state": {"method": "r²SCAN", "program": "dft", "energy_above_hull_meV_per_atom": 50, "magnetic_order": "antiferromagnetic"}, "notes_on_the_results": {"notes": ["At Ir2, a coarser mesh of k-points changes the gradient by 12%.", "By Löwdin's projections in the DFT code, Ir1's d orbitals hold 7.97 electrons, and dxy + dx²−y² − (dxz + dyz)/2 − dz² is +0.13, with z along the axis of Vzz; Ir2's d orbitals hold 7.95 electrons, and dxy + dx²−y² − (dxz + dyz)/2 − dz² is −0.09, with z along the axis of Vzz. These counts move charge from anions to cations, so they compare only between sites with like neighbours, and to about 0.03 electron. A positive imbalance makes Vzz more positive, but uneven p orbitals, which aren't counted, often outweigh it.", "The gradient at Ir1 and Ir2 is less sure than the known error says.", "At Fe, a coarser mesh of k-points may change the gradient by up to a quarter, or by 0.04 × 10²¹ V/m² where it is small.", "Where the asymmetry is near 1, Vzz's sign and axis say little."]}, "run_times": {"this_property": ["r²SCAN single point with electric field gradients (12 atoms, 1,225 k-points, spin-polarised): 3.0 min on 16 vCPUs (Intel Xeon).", "r²SCAN single point with electric field gradients on a coarser k-mesh as a check (12 atoms, 540 k-points, spin-polarised): 83 s on 16 vCPUs (Intel Xeon).", "r²SCAN single point (12 atoms, 540 k-points, spin-polarised): 56 s on 16 vCPUs (AMD EPYC).", "Together these used 84 vCPU-minutes."]}}